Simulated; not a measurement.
{"formula": "V4Zn", "space_group": "I4/mmm", "property": "optical response and colour of a metal", "method": {"name": "r²SCAN", "program": "dft", "known_error": "In our tests on 21 metals, its reflectance near 633 nm missed the measured one by 4 percentage points in the median, but by 19 to 28 in copper, TiN and AuAl₂, and in an earlier test by 38 in VN."}, "notes": ["The spectrum is that of independent particles, without local fields or spin–orbit coupling. The free electrons' damping isn't calculated, but taken as 0.1 eV. The transitions between bands are smeared by 0.1 eV, and their lifetimes, which would smooth peaks and dips, are left out.", "A reflectance is a flat surface's at normal incidence, and the colour is that of its mirror reflection in daylight. They and ε are means over polarisations. The film is free-standing and has that mean ε, and the sunlight is AM1.5G. The sphere is far smaller than the wavelength, and a value for a range is a mean over photon energy. The dip is the lowest clear local minimum from 390 to 750 nm, and its place is only rough.", "These are the figures of the magnetic order that is given, and can change much with that order. The plasma energy and colour can be far off if the moments are false. Its magnetic order, with its orbitals, has less symmetry than the structure, and so adds to any difference between polarisations. Domains, or warmth, would average that part out.", "The lowest plasmon is taken as the first energy at which ε₁ rises through zero with an ε₂ under 2, or under 5 if that zero is sharp. The strongest peak of energy loss can lie far higher. Over 8 eV ε₁ often grazes zero, so the plasmon can be many eV wide, and another zero could have counted. Its energy hasn't been tested against measurement.", "The remaining notes are on the crystal's structure and ground state.", "r²SCAN can give a metal moments that are too large, or that the real one lacks, and can choose the wrong order."], "caution": "The crystal's structure or ground state is in some doubt; see the notes after the results.", "values": {"unscreened_plasma_energy_of_free_electrons_eV": 3.52, "polarisation_of_plasmon_and_onset": "across c", "lowest_plasmon_eV": 16.49, "interband_onset_eV": null, "reflectance_percent": {"450 nm": 49, "550 nm": 55, "633 nm": 56, "650 nm": 58}, "permittivity_at_633_nm": {"ε1": 0.39, "ε2": 24}, "dip_in_reflectance": {"wavelength_nm": 450, "reflectance_percent": 49}, "interband_ε2": {"0.5 eV": 74, "0.75 eV": 48, "1 eV": 43, "1.25 eV": 37, "1.5 eV": 29, "2 eV": 24, "3 eV": 21, "5 eV": 7.3}, "colour_CIELAB": {"L*": 79, "a*": 0, "b*": 4, "C*": 4}, "sunlight_absorbed_by_an_opaque_piece_percent": 40, "daylight_through_a_10_nm_film_percent": 20, "width_of_hyperbolic_range_eV": null, "absorption_of_a_small_sphere_in_water_um2_per_um3": {"400 to 700 nm": 12, "700 to 1350 nm": 4.2}, "mean_interband_ε2_from_800_to_2500_nm": 43}, "structure": {"cell": {"a": 3.036, "c": 14.903}, "sites": [["V", "4e", 0, 0, 0.2014], ["V", "4e", 0, 0, 0.3951], ["Zn", "2a", 0, 0, 0]], "relaxed_in": "r²SCAN", "starting_structure": "a calculated one from the Alexandria database"}, "ground_state": {"method": "r²SCAN", "program": "dft", "energy_above_hull_meV_per_atom": 17, "magnetic_order": "antiferromagnetic"}, "notes_on_the_results": {"notes": ["The free electrons' plasma energy is 3.52 eV (4.0 across c and 2.3 along c). The plasmon is given for light polarised across c, where the crystal conducts best. That polarisation's ε₁ first rises through zero at 1.46 eV, but with an ε₂ of 29 that is too damped to count as a plasmon. The lowest zero that is sharp, or has little loss, is the plasmon at 16.49 eV.", "Up to 8 eV, the mean ε₂ of the transitions between bands has a local peak of 6.3 at 7.0 eV. For light polarised across c, the ε₂ of the transitions between bands is already over 1 at 0.3 eV, the lowest energy that is looked at, so no onset is given. A clear window, in which it stays under 1 just above the plasmon, is looked for only where the plasmon lies under 5 eV.", "At 633 nm, by axis, ε is 0.70 + 23i across c and −0.23 + 27i along c. Depending on the polarisation, it reflects 55% across c and 59% along c, a contrast of 4 points.", "The absorption of a small sphere of it in water has no strong, clear peak between 0.5 and 5 eV, but rises to 59 μm² per μm³ by 5 eV. The sphere's plasmon needs ε₁ near −3.5 and a small ε₂.", "From 0.65 eV to 1.88 eV, ε₁ is negative for one polarisation and positive for another, and that is the widest of several such stretches. But to count as hyperbolic it has to be larger in size than ε₂ in both, and no such range is 0.05 eV wide. Within that stretch it comes nearest at 0.81 eV, where ε is −9.8 + 50i across c and 16 + 46i along c.", "The order of its spins splits polarisations that the structure makes alike, so its contrast between polarisations and any hyperbolic range may owe something to that order, and aren't given as values.", "The remaining notes are on the crystal's structure and ground state.", "In its magnetic order, a distortion strains the crystal by up to 0.6%, which is averaged out in the structure that is given."]}, "run_times": {"this_property": ["r²SCAN single point with independent-particle optics (10 atoms, 672 k-points, 336-point k-mesh for the optics, 150 bands, k·p interpolation between the k-points, spin-polarised): 68 s on 16 vCPUs (AMD EPYC)."]}}